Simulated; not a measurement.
{"property": "binding energies and charge levels of a defect pair", "host": "wurtzite GaN", "formula": "GaN", "space_group": "P6_3mc", "defect": "Cd on a site of Ga next to Mn on a site of Ga", "symbol": "Cd_Ga–Mn_Ga", "method": "The defects' values and the gaps are calculated by DFT, and not measured. The main ones are the hybrid HSE06's, with r²SCAN's beside them where those were obtained. The program is the DFT code, a plane-wave PAW code, at 420 eV, with one mean-value k-point in each supercell. In every functional the cell is held at r²SCAN's lattice, and the host's sites and the distances between them are r²SCAN's. At each charge r²SCAN relaxed many starts in the small cell (sites, bonds made or broken, spins and random moves), and the best of those in the main cell. HSE06 then relaxed the best few at the charges that might be stable, with further starts where a carrier might settle on one atom. Charged cells have Kumagai and Oba's correction (Phys. Rev. B 89, 195205), by our own code, with the static permittivity. Band edges are the perfect crystal's in the same functional, a hybrid's from a coarse mesh plus r²SCAN's change to a fine one, and they aren't shifted to the measured gap. As a check of the size, r²SCAN's lowest structures were relaxed again in the large cell. There is no spin–orbit coupling, dispersion term or vibrational energy. Each run's spin is collinear and fixed. Open shells with no net spin were tried only on dangling bonds in a covalent crystal, or where some moments had turned over by themselves. Holes on separate anions were mostly tried only with parallel spins, so their net spin is undecided.", "known_error": "Against 60 measured levels of pairs, most of them in Si and none a deep one in an oxide, this method's HSE06 missed by 0.09 eV on average and by at most 0.42, so close levels or spins may be in the wrong order, and 14 of the 60 came out metastable or at or beyond a band's edge. Against 18 measured binding energies HSE06 missed by 0.21 eV on average and by at most 0.74, nearly always binding too strongly. Other functionals' values weren't checked against measurements. Levels in wide-gap oxides and nitrides are probably less sure, since they move with the share of exact exchange. The large cell moved about 95% of r²SCAN's levels and bindings by 0.09 eV or less, though it tends to move a layered host's further. Searching 61 defects again, with three times the random moves, found a lower state in HSE06 for 5 of them, by 0.2 to 0.5 eV, and at 7 of 183 stable charges.", "definitions": "The two parts are nearest neighbours of their kinds of site, and an interstitial lies beside its partner or on an atom beside it. A binding energy is the separate parts' energy less the pair's, so it's positive where they attract. At a fixed charge the parts share it in the cheapest way that their counted states allow, which may leave a hole (h⁺) or an electron (e⁻) to the crystal. At a given Fermi level each has its own stable charge, and electrons come and go at that level. A neutral defect is the lowest of its neutral state and its charged ones with their carriers given to the crystal, at the band's edge or self-trapped. Each charge has the lowest sites, shape and spin that were found for it, so a level may join states on unlike sites. Levels are thermodynamic. Stable charges, structures and unlabelled values are HSE06's. A level at or just beyond an edge is of a localised state, and may lie inside the real gap, above all where HSE06's is too narrow. Another functional's values are for the same charges, from its own valence band, and may lie outside its own gap. They're left out where no such state was obtained in it, or its lowest isn't counted. A state isn't counted if a carrier has over 30% of its weight spread on the far half of the atoms, so shallow, hydrogen-like levels are missing, and such a donor or acceptor shows as charged across the gap. Nor is one in which the host breaks down at an extreme charge, by joining its anions with more holes than the parts bring or by further atoms leaving their sites, though most that have a milder charge's shape do count, as do most pairs with v_O at +2. Such states weren't searched in full. A state's energy is its cell's less the perfect cell's, with its electrons exchanged at the valence band's top and no reservoir for its atoms. Its nearest atoms are in Å from its middle. An atom's moment is the spin in its share of the cell, which can be a neighbour's dangling bond's. A small v is a vacancy.", "notes_with_values_in_HSE06_unless_they_name_another_method": [], "band_gap_eV": {"HSE06": 3.2, "r2SCAN": 2.35}, "binding_energies": {"at_fixed_charge": [{"reaction": "Cd_Ga(0) + Mn_Ga(+1) → Cd_Ga–Mn_Ga(+1)", "binding_eV": {"HSE06": 1.14, "r2SCAN": 1.3, "r2SCAN_in_the_large_cell": 1.32}}, {"reaction": "Cd_Ga(-1) + Mn_Ga(+1) → Cd_Ga–Mn_Ga(0)", "binding_eV": {"HSE06": 0.76, "r2SCAN": 0.74, "r2SCAN_in_the_large_cell": 0.74}}, {"reaction": "Cd_Ga(-1) + Mn_Ga(0) → Cd_Ga–Mn_Ga(-1)", "binding_eV": {"HSE06": 0.33, "r2SCAN": 0.33, "r2SCAN_in_the_large_cell": 0.33}}, {"reaction": "Cd_Ga(-1) + Mn_Ga(-1) → Cd_Ga–Mn_Ga(-2)", "binding_eV": {"HSE06": -0.48, "r2SCAN": -0.47, "r2SCAN_in_the_large_cell": -0.45}}], "by_fermi_level_in_HSE06": [{"fermi_level": "the valence band's top", "reaction": "Cd_Ga(0) + Mn_Ga(+2) + e⁻ → Cd_Ga–Mn_Ga(+1)", "binding_eV": {"HSE06": 0.7}}, {"fermi_level": "mid-gap", "reaction": "Cd_Ga(-1) + Mn_Ga(0) → Cd_Ga–Mn_Ga(-1)", "binding_eV": {"HSE06": 0.33}}, {"fermi_level": "the conduction band's bottom", "reaction": "Cd_Ga(-1) + Mn_Ga(-1) → Cd_Ga–Mn_Ga(-2)", "binding_eV": {"HSE06": -0.48}}], "between_neutral_defects_in_HSE06": {"binding_eV": {"HSE06": 1.15}, "with_their_carriers_in_the_crystal": []}}, "stable_charges_in_HSE06": [1, 0, -1, -2], "charge_transition_levels": [{"transition": "(+1/0)", "above_valence_band_eV": {"HSE06": 0.85, "r2SCAN": 0.8, "r2SCAN_in_the_large_cell": 0.81}, "below_conduction_band_in_HSE06_eV": 2.35}, {"transition": "(0/-1)", "above_valence_band_eV": {"HSE06": 1.3, "r2SCAN": 1.22, "r2SCAN_in_the_large_cell": 1.21}, "below_conduction_band_in_HSE06_eV": 1.9}, {"transition": "(-1/-2)", "above_valence_band_eV": {"HSE06": 2.41, "r2SCAN": 2.21, "r2SCAN_in_the_large_cell": 2.2}, "below_conduction_band_in_HSE06_eV": 0.79}], "parts_alone": {"Cd_Ga": {"stable_charges_in_HSE06": [0, -1], "charge_transition_levels": [{"transition": "(0/-1)", "above_valence_band_eV": {"HSE06": 0.47, "r2SCAN": 0.24, "r2SCAN_in_the_large_cell": 0.23}, "below_conduction_band_in_HSE06_eV": 2.73}]}, "Mn_Ga": {"stable_charges_in_HSE06": [2, 1, 0, -1], "charge_transition_levels": [{"transition": "(+2/+1)", "above_valence_band_eV": {"HSE06": 0.44, "r2SCAN": 0.38, "r2SCAN_in_the_large_cell": 0.4}, "below_conduction_band_in_HSE06_eV": 2.76}, {"transition": "(+1/0)", "above_valence_band_eV": {"HSE06": 0.86, "r2SCAN": 0.81, "r2SCAN_in_the_large_cell": 0.8}, "below_conduction_band_in_HSE06_eV": 2.34}, {"transition": "(0/-1)", "above_valence_band_eV": {"HSE06": 1.6, "r2SCAN": 1.42, "r2SCAN_in_the_large_cell": 1.41}, "below_conduction_band_in_HSE06_eV": 1.6}]}}, "states": [{"method": "HSE06", "charge": 3, "stable_for_fermi_levels_eV": null, "net_spin_μB": 4, "structure": "One Cd lies on a 4-fold site of Ga, with 4 N at 2.15 to 2.20 Å. One Mn lies on a 4-fold site of Ga, with 4 N at 1.75 to 1.83 Å. Those two atoms are 3.21 Å apart. Its largest moments, in μB, are 2.14 on Mn, 0.48 on N, 0.46 on N and 0.37 on N.", "energy_eV": {"HSE06": -4584.049}, "of_which_Kumagai_Oba_correction_eV": 1.64}, {"method": "HSE06", "charge": 2, "stable_for_fermi_levels_eV": null, "net_spin_μB": 3, "structure": "One Cd lies on a 4-fold site of Ga, with 4 N at 2.12 to 2.23 Å. One Mn lies on a 4-fold site of Ga, with 4 N at 1.74 to 1.82 Å. Those two atoms are 3.20 Å apart. Its largest moments, in μB, are 2.14 on Mn, 0.50 on N and 0.13 on N.", "energy_eV": {"HSE06": -4584.71}, "of_which_Kumagai_Oba_correction_eV": 0.802}, {"method": "HSE06", "charge": 1, "stable_for_fermi_levels_eV": [0.0, 0.85], "net_spin_μB": 2, "structure": "One Cd lies on a 4-fold site of Ga, with 4 N at 2.15 to 2.28 Å. One Mn lies on a 4-fold site of Ga, with 4 N at 1.73 to 1.83 Å. Those two atoms are 3.24 Å apart. Its largest moments, in μB, are 2.14 on Mn.", "energy_eV": {"HSE06": -4585.018}, "of_which_Kumagai_Oba_correction_eV": 0.257, "nearest_atoms": ["Cd 0.00 -0.94 1.32", "Mn 0.00 0.94 -1.32", "N 0.00 1.14 0.40", "N -1.50 1.80 -1.91", "N 1.50 1.80 -1.92", "N 0.00 -0.80 -1.88", "N 0.00 -0.91 3.47", "N -1.77 -1.93 0.60", "N 1.78 -1.93 0.59"], "next_state_found": {"method": "HSE06", "higher_by_eV": {"HSE06": 0.06}, "net_spin_μB": 2, "structure": "One Cd lies on a 4-fold site of Ga, with 4 N at 2.15 to 2.27 Å. One Mn lies on a 4-fold site of Ga, with 4 N at 1.73 to 1.83 Å. Those two atoms are 3.24 Å apart. Its largest moments, in μB, are 2.14 on Mn."}}, {"method": "HSE06", "charge": 0, "stable_for_fermi_levels_eV": [0.85, 1.3], "net_spin_μB": 3, "structure": "One Cd lies on a 4-fold site of Ga, with 4 N at 2.16 to 2.25 Å. One Mn lies on a 4-fold site of Ga, with 4 N at 1.79 to 1.94 Å. Those two atoms are 3.21 Å apart. Its largest moments, in μB, are 3.03 on Mn and -0.11 on N.", "energy_eV": {"HSE06": -4584.17}, "of_which_Kumagai_Oba_correction_eV": 0, "nearest_atoms": ["Cd 0.80 0.46 1.31", "Mn -0.80 -0.46 -1.31", "N -1.01 -0.58 0.46", "N 0.76 0.44 -1.88", "N -2.37 0.51 -1.90", "N -0.75 -2.31 -1.90", "N 0.80 0.46 3.47", "N 0.80 2.51 0.60", "N 2.57 -0.56 0.60"], "next_state_found": {"method": "HSE06", "higher_by_eV": {"HSE06": 0.04}, "net_spin_μB": 3, "structure": "One Cd lies on a 4-fold site of Ga, with 4 N at 2.16 to 2.24 Å. One Mn lies on a 4-fold site of Ga, with 4 N at 1.81 to 1.94 Å. Those two atoms are 3.15 Å apart. Its largest moments, in μB, are 3.04 on Mn."}}, {"method": "HSE06", "charge": -1, "stable_for_fermi_levels_eV": [1.3, 2.41], "net_spin_μB": 4, "structure": "One Cd lies on a 4-fold site of Ga, with 4 N at 2.17 to 2.21 Å. One Mn lies on a 4-fold site of Ga, with 4 N at 1.87 to 2.01 Å. Those two atoms are 3.10 Å apart. Its largest moments, in μB, are 3.78 on Mn.", "energy_eV": {"HSE06": -4582.874}, "of_which_Kumagai_Oba_correction_eV": 0.063, "nearest_atoms": ["Cd 0.77 0.44 1.27", "Mn -0.77 -0.44 -1.27", "N -1.05 -0.61 0.57", "N -2.40 0.52 -1.91", "N -0.75 -2.34 -1.91", "N 0.86 0.50 -1.97", "N 0.81 2.50 0.58", "N 2.58 -0.56 0.58", "N 0.80 0.46 3.45"]}, {"method": "HSE06", "charge": -2, "stable_for_fermi_levels_eV": [2.41, 3.2], "net_spin_μB": 5, "structure": "One Cd lies on a 4-fold site of Ga, with 4 N at 2.15 to 2.19 Å. One Mn lies on a 4-fold site of Ga, with 4 N at 2.02 to 2.09 Å. Those two atoms are 3.16 Å apart. Its largest moments, in μB, are 4.51 on Mn.", "energy_eV": {"HSE06": -4580.463}, "of_which_Kumagai_Oba_correction_eV": 0.458, "nearest_atoms": ["Cd 0.00 -0.92 -1.29", "Mn 0.00 0.92 1.29", "N 0.00 -1.05 0.86", "N 1.71 1.88 0.58", "N -1.71 1.88 0.58", "N -0.01 0.90 3.37", "N 0.00 1.13 -2.03", "N -1.78 -1.96 -2.04", "N 1.78 -1.97 -2.04"]}], "search": {"charges_tried": [-3, -2, -1, 0, 1, 2, 3, 4, 5], "r2SCAN_relaxations_in_the_small_cell": 475, "r2SCAN_relaxations_in_the_main_cell": 36, "HSE06_relaxations": 23}, "host_crystal": {"lattice": "relaxed in r²SCAN", "primitive_cell_Å": ["3.1830 0.0000 0.0000", "-1.5915 2.7566 0.0000", "0.0000 0.0000 5.1833"], "atoms_Å": ["Ga 0.0000 1.8377 0.0001", "Ga 1.5915 0.9189 2.5917", "N 0.0000 1.8377 1.9530", "N 1.5915 0.9189 4.5447"], "static_permittivity_in_r2SCAN_xx_yy_zz": [9.6, 9.6, 10.6], "supercells": {"small": {"atoms": 72, "nearest_image_Å": 9.9}, "main": {"atoms": 156, "nearest_image_Å": 12.6, "matrix": [[3, -1, 1], [-2, -3, 2], [1, -2, -2]], "k_point": [0.23, 0.27, 0.25]}, "large": {"atoms": 312, "nearest_image_Å": 16.4}}}, "run_times": ["search of many r²SCAN relaxations, four at a time, in the small cell, 12 runs (72 atoms): 732 to 2,378 s each on 16 vCPUs (AMD EPYC, Intel Xeon).", "r²SCAN relaxation, in the main cell, 41 runs: 49 to 536 s each on 8 vCPUs (AMD EPYC, Intel Xeon).", "HSE06 band edges, in the primitive cell (4 atoms): 11 s on 32 vCPUs (AMD EPYC).", "r²SCAN band edges, in the primitive cell, 2 runs (4 atoms): 6 to 9 s each on 32 vCPUs (AMD EPYC).", "HSE06 relaxation, in the main cell, 24 runs: 6 to 38 s each on one H100.", "r²SCAN relaxation, in the large cell: 58 s on 32 vCPUs (AMD EPYC).", "r²SCAN relaxation, in the large cell, 4 runs: 9 to 10 s each on one H100."]}